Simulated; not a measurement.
{"formula": "InAlAs2", "space_group": "R3m", "property": "band gap", "method": {"name": "HSE06, without phonons or spin–orbit coupling, but for the values that name the coupling", "program": "dft", "known_error": "In our tests on 150 semiconductors to which it gave 1 to 4 eV, HSE06 missed the measured gap by 0.3 eV on average, and was up to about 1 eV too narrow in ionic ones."}, "notes": ["The change that spin–orbit coupling makes to the gap is from HSE06 made self-consistent with it.", "In our tests on 16 gaps under 4 eV, HSE06 with the coupling was 0.2 eV narrower than measured on average, and it can be 1 eV narrower in an ionic crystal."], "structure": {"cell": {"a": 4.149, "c": 20.368}, "sites": [["In", "3a", 0, 0, 0], ["Al", "3a", 0, 0, 0.4989], ["As", "3a", 0, 0, 0.1293], ["As", "3a", 0, 0, 0.6186]], "relaxed_in": "r²SCAN+rVV10", "starting_structure": "a guess, made by putting other elements into another crystal's structure, and relaxing or resizing it with learned potentials"}, "values": {"band_gap_eV": 1.39, "gap_type": "direct", "valence_top_at": "Γ", "conduction_bottom_at": "Γ", "least_direct_gap_eV": 1.39, "band_gap_with_spin_orbit_eV": 1.26, "least_direct_gap_with_spin_orbit_eV": 1.26}, "ground_state": {"method": "r²SCAN+rVV10", "program": "dft", "energy_above_hull_meV_per_atom": 25, "band_gap_eV": 1.1, "magnetic_order": "none"}, "notes_on_the_results": {"notes": ["The remaining notes are on the crystal's structure and ground state.", "The crystal lies 25 meV per atom above another structure of this formula, one from Alexandria in space group I-42d."]}, "run_times": {"this_property": ["HSE06 single point with band energies (4 atoms, 196 k-points, bands at 1 k-point): 18 s on 16 vCPUs (AMD EPYC).", "r²SCAN+SOC single point with band energies (4 atoms, 64 k-points, with a search for the band edges over many further k-points): 5 s on 16 vCPUs (AMD EPYC).", "HSE06+SOC single point (4 atoms, 196 k-points): 50 s on 16 vCPUs (AMD EPYC).", "r²SCAN single point, 2 runs (4 atoms): 5 s (108 k-points) and 5 s (392 k-points) on 4 vCPUs (AMD EPYC).", "r²SCAN single point with band energies, 2 runs (4 atoms, 108 k-points): 5 s (bands at 68 k-points) and 6 s (bands at 3 k-points) on 4 vCPUs (AMD EPYC).", "Together these used 21 vCPU-minutes."]}}